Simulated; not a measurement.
{"formula": "C13SbN2H11Br2", "space_group": "Cm", "property": "Bader charges", "method": {"name": "r²SCAN+rVV10, with Bader's analysis of the density", "program": "our DFT code", "known_error": "In our tests on over 100 crystals, our DFT code's and VASP's mean charges of an element differed by 0.01 e in the median, and by about 0.3 e at most, in perchlorates, where our DFT code's match a calculation with all the electrons."}, "notes": ["Sites are numbered by element in the order of the structure's list, and are given only where an element's atoms differ by 0.05 e or more.", "A Bader charge is not an oxidation state: in a salt it's usually smaller, and in an alloy it also counts how the atoms share the space.", "Our own script averages the atoms' charges, and gives any maximum of the density on a bond between two like atoms of a non-metal or metalloid to those atoms.", "The values leave out spin–orbit coupling.", "The remaining notes are on the crystal's structure and ground state.", "In a crystal of molecules, the gap in r²SCAN+rVV10 was typically 35 to 45% narrower than by G₀W₀ in our tests."], "values": {"mean_charges_e": {"N": -1.36, "H": 0.09, "C": 0.12, "Sb": 1.45, "Br": -0.65}, "charges_of_unlike_sites_e": {"H1": 0.03, "H2": 0.13, "H3": 0.1, "H4": 0.11, "H5": 0.06, "H6": 0.11, "C1": -0.46, "C2": -0.03, "C3": -0.02, "C4": 0.0, "C5": 0.0, "C6": 0.51, "C7": 0.54}, "mean_basin_volumes_Å3": {"N": 13.1, "H": 6.6, "C": 10.7, "Sb": 21.9, "Br": 41.2}}, "structure": {"cell": {"a": 7.69, "b": 16.562, "c": 5.508, "beta": 98.53}, "sites": [["N", "4b", 0, 0.0825, 0], ["H", "2a", 0.4899, 0, 0.9885], ["H", "4b", 0.0667, 0.1909, 0.858], ["H", "4b", 0.1468, 0.4253, 0.5983], ["H", "4b", 0.2328, 0.2961, 0.4175], ["H", "4b", 0.3589, 0.054, 0.176], ["H", "4b", 0.3944, 0.2266, 0.1164], ["C", "2a", 0.3673, 0, 0.0655], ["C", "4b", 0.2205, 0.459, 0.4788], ["C", "4b", 0.3063, 0.3303, 0.2989], ["C", "4b", 0.3105, 0.4149, 0.3133], ["C", "4b", 0.3961, 0.2917, 0.1344], ["C", "4b", 0.4088, 0.4569, 0.1558], ["C", "4b", 0.4925, 0.3374, 0.9878], ["Sb", "2a", 0.1609, 0, 0.7597], ["Br", "4b", 0.3246, 0.1426, 0.6194]], "relaxed_in": "r²SCAN+rVV10", "starting_structure": "a measured one from the Crystallography Open Database"}, "ground_state": {"method": "r²SCAN+rVV10", "program": "our DFT code", "energy_above_hull_meV_per_atom": 202, "magnetic_order": "none"}, "run_times": {"this_property": ["Our DFT code, r²SCAN+rVV10 single point with Bader charges (29 atoms, 120 k-points): 19 s on 16 vCPUs (AMD EPYC)."]}}